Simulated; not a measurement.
{"formula": "YbIn3", "space_group": "Pm-3m", "property": "relaxed structure and ground state", "method": {"name": "BEEF-vdW", "program": "VASP 6.6.1", "in_general": "The crystal is relaxed with density functional theory in VASP, a plane-wave PAW code, using BEEF-vdW, a nonlocal van der Waals functional that was trained on molecules, solids and surfaces, with spin. DFT starts from a learned potential's guess (PET-MAD or PET-OMat) where that lies near the starting structure, and from the starting structure too where the guess goes far. A few collinear magnetic orders are tried wherever a moment survives, and the relaxation keeps the starting symmetry unless such an order lowers it. All this is at 0 K, for perfectly ordered crystals, without zero-point energy, spin–orbit coupling or a Hubbard U. VASP gives the energies, forces and stresses, and our own optimiser moves the atoms and the cell, with the stress corrected for the finite cutoff."}, "notes": ["Yb's 4f electrons are in the valence. Functionals often place such levels poorly, and we haven't tested BEEF-vdW on them."], "structure": {"cell": {"a": 4.717}, "sites": [["Yb", "1a", 0, 0, 0], ["In", "3c", 0, 0.5, 0.5]], "relaxed_in": "BEEF-vdW", "starting_structure": "a measured one from the Crystallography Open Database", "before_relaxation": {"space_group": "Pm-3m", "cell": {"a": 4.611}, "sites": [["Yb", "1a", 0, 0, 0], ["In", "3c", 0, 0.5, 0.5]]}}, "values": {"volume_Å3_per_atom": 26.25, "density_g_per_cm3": 8.19, "formation_energy_eV_per_atom": -0.322, "band_gap_eV": 0.0, "magnetic_order": "none"}, "measured": ["Measured at an unlisted temperature: a = 4.611 Å (Buschow et al., Journal of Chemical Physics 50, 137, 1969; COD 1537967). The relaxed volume is 7.1% larger."], "notes_on_the_results": {"notes": ["Relaxed YbIn₃: space group Pm-3m, 4 atoms in the primitive cell, 26.25 Å³ per atom, 8.19 g/cm³", "Neighbours: Yb has 12 In at 3.34 Å [cuboctahedron]. In has 4 Yb at 3.34 Å and 8 In at 3.34 Å [cuboctahedron].", "Formation energy: −0.322 eV per atom, from fcc Yb (space group Fm-3m) and tetragonal In (space group I4/mmm).", "Magnetism: no moments survive from a start with parallel spins.", "Band gap (BEEF-vdW): none, so it is a metal. The density of states at the Fermi level, averaged over about 0.1 eV, is 0.53 per eV per atom."]}, "run_times": {"this_calculation": ["VASP, BEEF-vdW single point (4 atoms, 54 k-points, spin-polarised, light settings): 28 s on 16 vCPUs (Intel Xeon).", "The learned potential PET-OMat, finite-difference Hessian to precondition DFT's relaxation, 2 runs (4 atoms): 8 to 9 s each on 4 vCPUs (Intel Xeon).", "VASP, BEEF-vdW relaxation, 2 runs (4 atoms): 78 s (256 k-points, 3 steps) and 5.2 min (11×11×11 k-mesh, 5 steps) on 16 vCPUs (AMD EPYC).", "VASP, BEEF-vdW single point with band energies (4 atoms, 500 k-points, bands at 72 k-points): 96 s on 16 vCPUs (AMD EPYC).", "Together these used 2.3 vCPU-hours."]}}